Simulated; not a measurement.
{"formula": "Ga2SnF8", "space_group": "P-3m1", "property": "lattice thermal conductivity", "of": {"temperature_K": 300}, "method": {"name": "harmonic phonons by finite displacements in r²SCAN", "program": "Our DFT code for the forces and phonopy 4.13 for the interpolation, with our own scripts for the force constants and sums", "known_error": "In our tests of r²SCAN, 11 of 136 crystals with a measured structure had an imaginary mode, and in 7 crystals whose lowest mode was at 20i to 73i cm⁻¹, VASP's lay within 9 cm⁻¹ of it."}, "notes": ["The values leave out spin–orbit coupling.", "The remaining notes are on the crystal's structure and ground state.", "The gap of a halide in r²SCAN is typically 25 to 35% too narrow, by our tests."], "caution": "Some of these results are doubtful; see the notes after them.", "values": {"conductivity_W_per_m_K": null}, "structure": {"cell": {"a": 6.868, "c": 3.85}, "sites": [["Ga", "2d", "1/3", "2/3", 0.2596], ["Sn", "1a", 0, 0, 0], ["F", "2d", "1/3", "2/3", 0.7593], ["F", "6i", 0.1821, 0.8179, 0.2604]], "relaxed_in": "r²SCAN", "starting_structure": "a calculated one from the Alexandria database"}, "ground_state": {"method": "r²SCAN", "program": "our DFT code", "energy_above_hull_meV_per_atom": 131, "magnetic_order": "none"}, "notes_on_the_results": {"notes": ["No conductivity was calculated, since the Boltzmann equation needs every phonon to be real.", "There are imaginary modes at 4 of the 6 wavevectors that were calculated. The lowest calculated mode is 61i cm⁻¹ at Γ. It has 100% of its kinetic energy on F, and moves the atoms mostly perpendicular to c. F moves furthest. So the crystal would distort at 0 K, unless zero-point motion prevents it. Heat can make such a structure stable, which harmonic phonons can't show."]}, "run_times": {"this_property": ["Our DFT code, r²SCAN single point, 13 runs (11 atoms, 128 k-points): 14 to 30 s each on 4 vCPUs (Intel Xeon), summing to 5.8 min.", "Our DFT code, r²SCAN single point, 42 runs: from 6 s (22 atoms, 64 k-points) to 58 s (44 atoms, 32 k-points) on 16 vCPUs, summing to 15 min.", "Our DFT code, r²SCAN DFPT permittivity and Born charges with their ground state (11 atoms, 72 k-points, further k-points of its own for the field's response): 10 s on 16 vCPUs (AMD EPYC).", "phonopy, phonon spectrum and thermal properties from given force constants (11 atoms): 3 s on 4 vCPUs (AMD EPYC).", "phonopy, phonon density of states from given force constants (11 atoms): 3 s on 4 vCPUs (AMD EPYC).", "Together these used 4.3 vCPU-hours."]}}